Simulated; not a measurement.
{"formula": "YAl8", "space_group": "I4/mmm", "property": "optical response and colour of a metal", "method": {"name": "r²SCAN", "program": "dft", "known_error": "In our tests on 21 metals, its reflectance near 633 nm missed the measured one by 4 percentage points in the median, but by 19 to 28 in copper, TiN and AuAl₂, and in an earlier test by 38 in VN."}, "notes": ["The spectrum is that of independent particles, without local fields or spin–orbit coupling. The free electrons' damping isn't calculated, but taken as 0.1 eV. The transitions between bands are smeared by 0.1 eV, and their lifetimes, which would smooth peaks and dips, are left out.", "A reflectance is a flat surface's at normal incidence, and the colour is that of its mirror reflection in daylight. They and ε are means over polarisations. The film is free-standing and has that mean ε, and the sunlight is AM1.5G. The sphere is far smaller than the wavelength, and a value for a range is a mean over photon energy.", "The lowest plasmon is taken as the first energy at which ε₁ rises through zero with an ε₂ under 2, or under 5 if that zero is sharp. The strongest peak of energy loss can lie far higher. Over 8 eV ε₁ often grazes zero, so the plasmon can be many eV wide, and another zero could have counted. Its energy hasn't been tested against measurement."], "values": {"unscreened_plasma_energy_of_free_electrons_eV": 6.31, "polarisation_of_plasmon_and_onset": "none, as they are those of the mean ε", "lowest_plasmon_eV": 15.23, "interband_onset_eV": null, "reflectance_percent": {"450 nm": 80, "550 nm": 78, "633 nm": 78, "650 nm": 78}, "permittivity_at_633_nm": {"ε1": -29, "ε2": 38}, "interband_ε2": {"0.5 eV": 185, "0.75 eV": 105, "1 eV": 78, "1.25 eV": 60, "1.5 eV": 48, "2 eV": 37, "3 eV": 14, "5 eV": 3.1}, "plasmonic_quality_−ε1/ε2_at_633_nm": 0.76, "colour_CIELAB": {"L*": 91, "a*": 0, "b*": -1, "C*": 1}, "sunlight_absorbed_by_an_opaque_piece_percent": 20, "daylight_through_a_10_nm_film_percent": 9, "width_of_hyperbolic_range_eV": 0.0, "absorption_of_a_small_sphere_in_water_um2_per_um3": {"400 to 700 nm": 5.8, "700 to 1350 nm": 1.9}, "mean_interband_ε2_from_800_to_2500_nm": 86}, "structure": {"cell": {"a": 8.776, "c": 4.149}, "sites": [["Y", "2a", 0, 0, 0], ["Al", "8h", 0.3214, 0.3214, 0], ["Al", "8i", 0.3445, 0, 0]], "relaxed_in": "r²SCAN", "starting_structure": "a calculated one from the Alexandria database"}, "ground_state": {"method": "r²SCAN", "program": "dft", "energy_above_hull_meV_per_atom": 123, "magnetic_order": "none"}, "notes_on_the_results": {"notes": ["With the transitions between bands, the lowest plasmon lies at 15.23 eV, where the mean ε₁ rises through zero and ε₂, with the free electrons' part, is 0.07.", "The mean ε₂ of the transitions between bands is already over 1 at 0.3 eV, the lowest energy that is looked at, so no onset is given. A clear window, in which it stays under 1 just above the plasmon, is looked for only where the plasmon lies under 5 eV.", "At 633 nm, depending on the polarisation, it reflects 79% across c and 75% along c, a contrast of 4 points.", "The absorption of a small sphere of it in water has no strong, clear peak between 0.5 and 5 eV, but rises to 48 μm² per μm³ by 5 eV. The sphere's plasmon needs ε₁ near −3.5 and a small ε₂."]}, "run_times": {"this_property": ["r²SCAN single point with independent-particle optics (9 atoms, 375 k-points, 74 bands, k·p interpolation between the k-points): 75 s on 4 vCPUs (Intel Xeon)."]}}